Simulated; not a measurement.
{"formula": "SrLaAg3", "space_group": "Cmcm", "property": "plasma frequency and Fermi velocity", "method": {"name": "r²SCAN", "program": "The DFT code and BoltzTraP2 26.3.1", "known_error": "In our tests on 28 metals, its plasma frequencies missed the measured ones by 13% in the median and were mostly too high, most of all in the magnets Fe and FeSn, at 1.7 and 2.6 times the measured."}, "notes": ["BoltzTraP2 interpolated the bands from 1076 irreducible k-points. The sums over the Fermi surface are at 300 K, without spin–orbit coupling. The plasma frequency is Drude's, unscreened. All electrons are taken to have one mean free path λ, which isn't calculated. Correlations that make electrons heavier are left out.", "These are the figures of the magnetic order that is given, and can change much with that order.", "The remaining notes are on the crystal's structure and ground state.", "r²SCAN can give a metal moments that are too large, or that the real one lacks, and can choose the wrong order."], "caution": "The crystal's structure or ground state is in some doubt; see the notes after the results.", "values": {"plasma_frequency_eV": 2.84, "rms_fermi_velocity_1e5_m_per_s": 3.97, "resistivity_times_mean_free_path_1e-16_ohm_m2": 27.4, "lowest_plasma_frequency_eV": 2.22, "highest_plasma_frequency_eV": 3.47, "resistivity_times_mean_free_path_along_best_axis_1e-16_ohm_m2": 19.7, "resistivity_times_mean_free_path_along_worst_axis_1e-16_ohm_m2": 38.8, "spin_polarisation_of_current_percent": -2}, "structure": {"cell": {"a": 4.087, "b": 29.144, "c": 4.647}, "sites": [["Sr", "4c", 0, 0.0717, 0.25], ["La", "4c", 0, 0.794, 0.25], ["Ag", "4c", 0, 0.381, 0.25], ["Ag", "4c", 0, 0.4753, 0.25], ["Ag", "4c", 0, 0.6742, 0.25]], "relaxed_in": "r²SCAN", "starting_structure": "a calculated one from the Alexandria database"}, "ground_state": {"method": "r²SCAN", "program": "dft", "energy_above_hull_meV_per_atom": 35, "magnetic_order": "ferromagnetic", "kind_of_order_is_decided_in_this_method": false}, "notes_on_the_results": {"notes": ["The plasma frequency is 3.47 eV along c, 2.69 along a and 2.22 along b, with a root mean square of 2.84.", "The resistivity times λ is 19.7 × 10⁻¹⁶ Ω m² along c, 30.4 along a and 38.8 along b, with a harmonic mean of 27.4.", "The mean plasma frequency is 1.98 eV for the majority spin and 2.03 eV for the minority spin, which add in squares. In these sums the two spins have 0.32 and 0.22 states per eV and atom, with root-mean-square velocities of 3.59 and 4.48 × 10⁵ m/s. With one relaxation time, the current's spin polarisation is 2%, in favour of the minority spin.", "The remaining notes are on the crystal's structure and ground state.", "The magnetic order is undecided, since a rougher run with opposed spins, which are slight within the atomic spheres, ended near or below parallel spins and wasn't followed up."]}, "run_times": {"this_property": ["r²SCAN single point with band energies, 9 runs (10 atoms, 432 k-points, spin-polarised): from 33 s (bands at 81 k-points) to 78 s (bands at 320 k-points) on 16 vCPUs (AMD EPYC), summing to 8.1 min.", "BoltzTraP2, band interpolation and Boltzmann transport, 4 runs (10 atoms): from 5 s (16 bands, 81 irreducible k-points) to 11 s (16 bands, 1,076 irreducible k-points) on 4 vCPUs (AMD EPYC), summing to 26 s.", "Together these used 2.2 vCPU-hours."]}}